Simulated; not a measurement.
{"formula": "Rb3Ac3NpSe8", "space_group": "R-3m", "property": "effective masses", "method": {"name": "r²SCAN+rVV10 without spin–orbit coupling or phonons, as the bare bands' conductivity masses, averaged over each edge's carriers at 300 K", "program": "The DFT code and BoltzTraP2 26.3.1"}, "notes": ["A carrier's mass is the harmonic mean over directions.", "The distance to the next band is the least at one k-point, among the states within 0.1 eV of the edge.", "The masses are averaged over magnetic domains.", "The moments are held in their order, which a real crystal may have lost at 300 K. Another order, even of nearly the same energy, can halve or double a heavy mass.", "Values are capped at 50 mₑ. A heavier mass is only rough, and the interpolation's noise can make it far too light.", "In reality an actinide's 5f bands are much changed by spin–orbit coupling and by correlation, which are left out, so the figures for any edge that is made of them are only a rough guide.", "The remaining notes are on the crystal's structure and ground state.", "A partly filled 5f shell has several states in r²SCAN, and a calculation can end in one that is up to 0.1 eV per atom above the lowest, with another gap and another ranking of the magnetic orders.", "The ground state's moments on neptunium are the spins alone, without the orbital moments that spin–orbit coupling brings. The real moments on neptunium, and their order, may be quite different, or they may vanish.", "r²SCAN puts the filled 5f levels of neptunium too high and the empty ones too low, so the real gap may be much wider than r²SCAN's.", "With spin–orbit coupling a gap in r²SCAN+rVV10 is usually too narrow, so it needn't be nearer the real one than the gap without.", "r²SCAN+rVV10 can choose the wrong magnetic order, or give one to a crystal that really has none."], "caution": "Some of these results are doubtful; see the notes after them.", "values": {"electron_mass_mₑ": 5.4, "electron_masses_by_direction_mₑ": {"in the ab plane": 3.6, "along c": "over 50"}, "electron_density_of_states_mass_mₑ": 6.8, "effective_density_of_conduction_states_at_300_K_per_cm3": 4.5e+20, "distance_to_the_next_conduction_band_of_its_spin_eV": 0.0, "hole_mass_mₑ": 3.5, "hole_masses_by_direction_mₑ": {"in the ab plane": 2.5, "along c": 15}, "hole_density_of_states_mass_mₑ": 3.1, "effective_density_of_valence_states_at_300_K_per_cm3": 1.4e+20, "distance_to_the_next_valence_band_of_its_spin_eV": 0.03}, "structure": {"cell": {"a": 8.984, "c": 23.934}, "sites": [["Rb", "9d", 0.5, 0, 0.5], ["Ac", "9e", 0.5, 0, 0], ["Np", "3a", 0, 0, 0], ["Se", "6c", 0, 0, 0.2627], ["Se", "18h", 0.154, 0.846, 0.0656]], "relaxed_in": "r²SCAN+rVV10", "starting_structure": "a calculated one from the Alexandria database"}, "ground_state": {"method": "r²SCAN+rVV10", "program": "dft", "energy_above_hull_meV_per_atom": 36, "magnetic_order": "antiferromagnetic"}, "notes_on_the_results": {"notes": ["Electrons: 3.60 mₑ in the ab plane and 1100 along c, with a harmonic mean of 5.40. Their density-of-states mass, with all bands and valleys, is 6.83 mₑ. At the edge's own wavevector, the next band of its spin lies 0.09 eV higher. Among the states within 0.1 eV of the edge, that vertical distance falls to zero.", "The gap of these bands, 1.39 eV, is well under HSE06's, 2.53, so their edges may be other states than the real ones, or have other shapes.", "The magnetic cell is twice as large as the crystal's primitive cell. That folds the bands, so the next band can be the same one, brought from another wavevector.", "The remaining notes are on the crystal's structure and ground state.", "The ground state's band edges weren't searched for again with spin–orbit coupling, so its gap with that may be too wide."], "on_the_method": {"known_error": "We have no test on magnets or on bands as narrow as its electrons' and holes', whose masses depend strongly on the functional, and whose real carriers often hop as small polarons."}}, "run_times": {"this_property": ["r²SCAN+rVV10 single point with band energies, 5 runs (30 atoms, 36 k-points, spin-polarised): from 4.1 min (bands at 22 k-points) to 12 min (bands at 320 k-points) on 16 vCPUs (AMD EPYC), summing to 40 min.", "BoltzTraP2, band interpolation and Boltzmann transport (30 atoms, 24 bands, 210 irreducible k-points): 6 s on 4 vCPUs (AMD EPYC).", "Together these used 11 vCPU-hours."]}}